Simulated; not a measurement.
{"formula": "K2Ag2PuS4", "space_group": "C2/m", "property": "altermagnetism and spin splitting", "method": {"name": "r²SCAN", "program": "dft", "known_error": "Its classing of a given order agreed with a second analysis for all 137 antiferromagnets in our tests, so it is as sure as the calculated order and structure."}, "notes": ["These values belong to the calculated collinear order, which may well not be the real one, and another order would have others.", "The values leave out spin–orbit coupling.", "The remaining notes are on the crystal's structure and ground state.", "A partly filled 5f shell has several states in r²SCAN, and a calculation can end in one that is up to 0.1 eV per atom above the lowest, with another gap and another ranking of the magnetic orders.", "The moments on plutonium are the spins alone, without the orbital moment, which opposes the spin and is usually as large or larger. The real moments on plutonium, and their order, may be quite different, or they may vanish. With five 5f electrons plutonium's real moment is about 1 μB at most, and with six it is zero, so a larger spin here doesn't mean a larger real moment.", "r²SCAN puts the filled 5f levels of plutonium too high and the empty ones too low, so the real gap may be much wider than r²SCAN's.", "r²SCAN can choose the wrong magnetic order, or give one to a crystal that really has none."], "caution": "The crystal's structure or ground state is in some doubt; see the notes after the results.", "structure": {"cell": {"a": 14.947, "b": 4.109, "c": 7.634, "beta": 110.82}, "sites": [["K", "4i", 0.1358, 0, 0.5665], ["Ag", "4i", 0.3198, 0, 0.02], ["Pu", "2a", 0, 0, 0], ["S", "4i", 0.1927, 0, 0.1945], ["S", "4i", 0.4912, 0, 0.2351]], "relaxed_in": "r²SCAN", "starting_structure": "a calculated one from the Alexandria database"}, "values": {"is_altermagnet": false, "largest_spin_moment_within_a_sphere_μB": 4.17}, "ground_state": {"method": "r²SCAN", "program": "dft", "energy_above_hull_meV_per_atom": 0, "magnetic_order": "antiferromagnetic", "kind_of_order_is_decided_in_this_method": false}, "notes_on_the_results": {"notes": ["In the calculated order, spins are parallel out to 4.11 Å, and opposed in all of the Pu–Pu pairs at 7.63 Å and in none at 7.75 Å. The real crystal's pattern can be another.", "It isn't an altermagnet, since a translation takes one spin's atoms to the other's, which makes the two spins' bands the same at every k-point. None of the orders that were searched is one.", "The remaining notes are on the crystal's structure and ground state.", "The magnetic order is undecided, since the lowest states are too close to rank with confidence."]}}